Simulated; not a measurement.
{"formula": "Sb16Se21S3", "space_group": "P-1", "property": "large polarons", "method": {"name": "r²SCAN+rVV10, by Fröhlich's model and Feynman's solution of it, from the band masses, the Born charges and the vibrations at Γ, with the response to a field in r²SCAN", "program": "dft", "known_error": "In our tests on six simple semiconductors and halides, the electrons' coupling lay within 20% of the value that follows from measurements in five (listed by Devreese, arXiv:cond-mat/0004497) and was half of it in CuCl (whose measured phonon we took from memory), and holes, edges of d or f bands and compounds of Pb, Bi or Po weren't tested."}, "notes": ["Spin–orbit coupling is left out. Where an edge is made of the levels of Sb or Se, other than s levels, it can change that carrier's mass severalfold, and the other values change with the mass.", "Masses are in electron masses, at the polar phonons' energy from each band edge, and α is the Fröhlich coupling. The model leaves out short-range forces, which can trap a carrier whatever its α.", "Here k is in the reciprocal vectors of the cell that is given.", "The remaining notes are on the crystal's structure and ground state.", "Without spin–orbit coupling, a narrow gap in r²SCAN+rVV10 of a compound of Sb, Te, Hg or Tl can be too wide as well as too narrow."], "caution": "Some of these results are doubtful; see the notes after them.", "structure": {"cell": {"a": 14.046, "b": 14.048, "c": 14.379, "alpha": 108.29, "beta": 108.12, "gamma": 111.15}, "sites": [["Sb", "2i", 0.0374, 0.3669, 0.0291], ["Sb", "2i", 0.1047, 0.6399, 0.361], ["Sb", "2i", 0.1174, 0.1548, 0.1432], ["Sb", "2i", 0.1166, 0.2883, 0.5305], ["Sb", "2i", 0.1318, 0.0984, 0.8561], ["Sb", "2i", 0.1358, 0.9582, 0.4696], ["Sb", "2i", 0.155, 0.6147, 0.6472], ["Sb", "2i", 0.2123, 0.8844, 0.9696], ["Sb", "2i", 0.2896, 0.6173, 0.032], ["Sb", "2i", 0.3429, 0.8817, 0.358], ["Sb", "2i", 0.3628, 0.3984, 0.1414], ["Sb", "2i", 0.3682, 0.5397, 0.5307], ["Sb", "2i", 0.3833, 0.2131, 0.4689], ["Sb", "2i", 0.3842, 0.3445, 0.8531], ["Sb", "2i", 0.4035, 0.8698, 0.6456], ["Sb", "2i", 0.4604, 0.133, 0.97], ["Se", "2i", 0.0305, 0.9, 0.054], ["Se", "2i", 0.053, 0.8621, 0.7908], ["Se", "2i", 0.0972, 0.1549, 0.6286], ["Se", "2i", 0.0987, 0.6536, 0.8735], ["Se", "2i", 0.1016, 0.4743, 0.447], ["Se", "2i", 0.1381, 0.4453, 0.7101], ["Se", "2i", 0.148, 0.7811, 0.5556], ["Se", "2i", 0.1538, 0.0962, 0.3726], ["Se", "2i", 0.1534, 0.6006, 0.1298], ["Se", "2i", 0.1952, 0.3899, 0.2097], ["Se", "2i", 0.2206, 0.3514, 0.9453], ["Se", "2i", 0.3025, 0.1098, 0.7896], ["Se", "2i", 0.3459, 0.8998, 0.871], ["Se", "2i", 0.3509, 0.4056, 0.6268], ["Se", "2i", 0.3623, 0.0532, 0.2909], ["Se", "2i", 0.3904, 0.6977, 0.7104], ["Se", "2i", 0.3989, 0.3458, 0.369], ["Se", "2i", 0.4028, 0.0328, 0.5559], ["Se", "2i", 0.4059, 0.8506, 0.1272], ["Se", "2i", 0.4451, 0.638, 0.2116], ["Se", "2i", 0.4721, 0.6016, 0.9486], ["S", "2i", 0.1203, 0.8086, 0.3025], ["S", "2i", 0.2683, 0.1525, 0.0448], ["S", "2i", 0.3462, 0.7323, 0.4548]], "relaxed_in": "r²SCAN+rVV10", "starting_structure": "an ordered model of a disordered alloy, made by putting other elements into a structure from the Materials Project or the Crystallography Open Database and relaxing it with the learned potential PET-OMat"}, "values": {"electron_frohlich_coupling": 1.11, "electron_polaron_binding_meV": 20, "electron_polaron_mass_m_e": 0.51, "hole_frohlich_coupling": 1.57, "hole_polaron_binding_meV": 29, "hole_polaron_mass_m_e": 1.7, "mean_longitudinal_polar_phonon_meV": 18}, "ground_state": {"method": "r²SCAN+rVV10", "program": "dft", "energy_above_hull_meV_per_atom": 2, "magnetic_order": "none"}, "notes_on_the_results": {"notes": ["ε∞ is 14.14 and ε₀ is too large to be sure of, and 1/ε∞ − 1/ε₀, as a mean over directions, is 0.0539. The longitudinal polar modes that screen most lie between 11 and 27 meV.", "Electrons, at a point near k = (0.33, −0.33, 0): the conductivity mass is 0.39, and α uses ⟨√m⟩² = 0.52. Summed over the polar modes, α is 1.11, and with a mean phonon of 18 meV the length √(ħ/2mω) is 20.3 Å. The polaron is bound by 19.9 meV, and its mass is 0.51. With the band's anisotropy, the coupling adds to the polaron's mass, to first order, as α = 1.54 would in a round band. By direction and band, the masses run from about 0.16 to 2.3 or more, so one mass stands for them only roughly. At 0.28 Å⁻¹ from this edge the band is still within 0.03 eV of it, where even the heaviest fitted mass would put it 0.13 eV away. So the band is flatter along that way than the model takes it to be, or has another valley there, and these carriers' values are rough.", "Holes, at a point near k = (0.08, 0.13, 0.39): the conductivity mass is 1.2, and α uses ⟨√m⟩² = 1.1, over 2 bands. Summed over the polar modes, α is 1.57, and with a mean phonon of 18 meV the length √(ħ/2mω) is 14.0 Å. The polaron is bound by 29.0 meV, and its mass is 1.7. The bands' mixing, which is left out, would make the polaron heavier. At 0.28 Å⁻¹ from this edge the band is still within 0.04 eV of it, where even the heaviest fitted mass would put it 0.19 eV away. So the band is flatter along that way than the model takes it to be, or has another valley there, and these carriers' values are rough.", "Each band within 0.12 eV of an edge is calculated out to 0.4 Å⁻¹ from it, and interpolated smoothly between the calculated directions. The conductivity mass is from the carriers' mean squared speed in those bands, by Boltzmann's weights. Their kT is set to two fifths of the phonons' energy, so that a parabolic band's current would be carried at that energy.", "For the coupling and the range of masses, a band is taken as a parabola in each direction, which understates α and the polaron's mass where it flattens further out. Where it doesn't reach the phonons' energy, the parabola is fitted where it comes nearest to that, and is rough. In the coupling, a split-off band counts by its Boltzmann factor at 300 K, or is left out if it's over 0.04 eV away and flat in some direction. A polaron's mass is the conductivity mass times the factor that Feynman's whole solution gives for the ellipsoid that best fits its band.", "The lowest vibration at Γ, at 19 cm⁻¹, is too near zero to tell whether the crystal would distort.", "With so narrow a calculated gap, ε∞ and a light band's mass can be far off, and the polarons' values with them."]}, "run_times": {"this_property": ["r²SCAN+rVV10 finite-difference Γ-point phonons with their ground state (80 atoms, 18 k-points): 7.5 h on 16 vCPUs (AMD EPYC).", "r²SCAN DFPT permittivity and Born charges with their ground state (80 atoms, 18 k-points, further k-points of its own for the field's response): 74 s on one H100 GPU.", "r²SCAN+rVV10 single point with band energies, 4 runs (80 atoms, 8 k-points, bands at 196 k-points): 9.9 to 13 min each on 16 vCPUs (AMD EPYC), summing to 44 min.", "Together these used 131 vCPU-hours and 74 s of an H100."]}}